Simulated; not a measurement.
{"formula": "CaMgCl4", "space_group": "P2/m", "property": "spin–orbit splittings at the band edges", "method": {"name": "r²SCAN with spin–orbit coupling", "program": "dft", "known_error": "In our tests on 11 semiconductors with no atom heavier than tellurium, r²SCAN's split-off energies were typically 5% under the measured ones (in Carrier and Wei, arXiv:cond-mat/0403409), while its gaps are usually too narrow, and its spin splittings have had only one test against measurement (Sakano et al., arXiv:1205.3005)."}, "notes": ["The bands, and so the gap, were made self-consistent with spin–orbit coupling, with no atom moved.", "The crystal has an inversion, which with time reversal keeps every level twofold, so no band's spins are split.", "The remaining notes are on the crystal's structure and ground state.", "The gap of a halide in r²SCAN+rVV10 is typically 25 to 35% too narrow, by our tests."], "values": {"r²SCAN_gap_without_the_coupling_eV": 5.63, "r²SCAN_gap_with_the_coupling_eV": 5.62, "valence_top_at": "Γ", "conduction_bottom_at": "Γ", "valence_spin_splitting_meV": 0, "valence_spin_splitting_coefficient_α_eV_Å": 0, "conduction_spin_splitting_meV": 0, "conduction_spin_splitting_coefficient_α_eV_Å": 0}, "structure": {"cell": {"a": 5.815, "b": 3.821, "c": 6.702, "beta": 89.28}, "sites": [["Ca", "1a", 0, 0, 0], ["Mg", "1f", 0, 0.5, 0.5], ["Cl", "2m", 0.2338, 0, 0.646], ["Cl", "2n", 0.2446, 0.5, 0.1883]], "relaxed_in": "r²SCAN+rVV10", "starting_structure": "a calculated one from the Alexandria database"}, "ground_state": {"method": "r²SCAN+rVV10", "program": "dft", "energy_above_hull_meV_per_atom": 40, "magnetic_order": "none"}, "notes_on_the_results": {"notes": ["Without the coupling, neither edge is a threefold level that lies clear of the other bands, so no split-off energy is given."]}, "run_times": {"this_property": ["r²SCAN single point, 2 runs (6 atoms): 6 s (60 k-points) and 6 s (240 k-points) on 4 vCPUs (Intel Xeon).", "r²SCAN single point with band energies, 2 runs (6 atoms, 60 k-points): 7 s (bands at 5 k-points) and 10 s (bands at 135 k-points) on 4 vCPUs (Intel Xeon).", "r²SCAN+SOC single point with band energies (6 atoms, 60 k-points, with a search for the band edges over many further k-points): 10 s on 16 vCPUs (Intel Xeon).", "Together these used 4.6 vCPU-minutes."]}}